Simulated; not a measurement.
{"formula": "Cd4SeS3", "space_group": "R3m", "property": "point defect", "of": {"defect": "Li on Cd's site", "site": ["Cd", "3a", 0, 0, 0.7481]}, "method": {"name": "HSE06 supercell at one k-point, with the atoms held where r²SCAN+rVV10 left them after a search in PBEsol, and corrected for its size", "program": "VASP 6.6.1, with our DFT code for the band gap and the permittivities, and pydefect 0.10.1 for the correction", "known_error": "Only two deep acceptors' levels were checked, which were 0.06 and 0.13 eV deeper than measured."}, "notes": ["This Li has no valence electron left to give once the defect's charge is −1, so at +1 the further holes are on the host's atoms, some of which may have formed a new bond. Only the nearest neighbours are listed, so longer bonds may be left out.", "The remaining notes are on the crystal's structure and ground state.", "The gap in r²SCAN+rVV10 is typically 20 to 30% too narrow, by our tests."], "caution": "Some of these results are doubtful; see the notes after them.", "values": {"host_band_gap_eV": 1.71, "stable_charges": [1, -1], "further_charges_may_be_stable": true, "transition_levels": [{"charges": "+1/-1", "above_valence_band_eV": 0.14, "below_conduction_band_eV": 1.58}]}, "structure": {"cell": {"a": 4.179, "c": 40.993}, "sites": [["Cd", "3a", 0, 0, 0], ["Cd", "3a", 0, 0, 0.2447], ["Cd", "3a", 0, 0, 0.4964], ["Cd", "3a", 0, 0, 0.7481], ["Se", "3a", 0, 0, 0.3091], ["S", "3a", 0, 0, 0.0617], ["S", "3a", 0, 0, 0.5582], ["S", "3a", 0, 0, 0.8099]], "relaxed_in": "r²SCAN+rVV10", "starting_structure": "a calculated one from the Alexandria database"}, "ground_state": {"method": "r²SCAN+rVV10", "program": "our DFT code", "energy_above_hull_meV_per_atom": 7, "magnetic_order": "none"}, "notes_on_the_results": {"notes": ["Charges from +1 to −1 were calculated, in a supercell of 56 atoms whose images lie 11.1 Å apart. There, at one mean-value k-point, away from Γ, VASP relaxed ten defect structures with PBEsol, and then, with r²SCAN+rVV10, the best at each charge that the defect held. A relaxation stops, often at its first step in the second functional, once it is predicted to gain under 4 meV more in the first or 8 meV in the second, and that gain is counted. One that runs out of steps may have up to 50 meV left. The size correction (after Kumagai and Oba) uses a static permittivity of 9.2. Of three sites it is on the one that is lowest at a charge of −1, by 0.02 and 0.07 eV in PBEsol. Its other charges were started only there, and on another site its levels may differ. Of the four sites that Cd has, only three were calculated.", "VASP then ran HSE06 on three of the defect's structures and on the perfect cell, with the atoms held. Those are the states that were stable in r²SCAN or might become so, and the hybrid hasn't tested any other charge. The valence-band top is the perfect cell's highest level, moved by r²SCAN's step from its k-point to the true top, and the gap of 1.7 eV is HSE06's by our DFT code.", "As the Fermi level rises through the gap, the defect's charge goes from +1 to −1. (+1/−1) lies 0.14 eV above the valence-band top and 1.58 eV below the conduction-band bottom. It takes more than one electron at once, but there the charge 0 lies 0.01 eV higher by a hydrogen-like estimate, so near that a negative U isn't shown.", "Counting from the valence-band top, the study from r²SCAN+rVV10's energies, in the same gap, has (0/−1) shallow, about 0.13 eV from the valence-band top by a hydrogen-like model.", "At a charge of −1, it has 4 S at 2.45 to 2.48 Å, where Cd had 4 S at 2.54 Å. At a charge of +1, it has 4 S at 2.34 to 2.45 Å, where Cd had 4 S at 2.54 Å, and lies 0.4 Å off the site, and 2 S atoms have moved 1.0 to 1.1 Å off their sites.", "In HSE06 some of the charge is in a band at a charge of 0, so that state is left out.", "A charge of 0 came out stable in r²SCAN, and here its energy is only an estimate, so the level that skips it may be false.", "The remaining notes are on the crystal's structure and ground state.", "Another structure of this formula, one from Alexandria in space group Pmn2_1, lies 5 meV per atom below the crystal."]}, "run_times": {"this_property": ["Our DFT code, r²SCAN single point, 2 runs (8 atoms): 6 s (64 k-points) and 13 s (196 k-points) on 4 vCPUs (AMD EPYC).", "Our DFT code, r²SCAN single point with band energies, 3 runs (8 atoms): from 8 s (64 k-points, bands at 7 k-points) to 15 s (64 k-points, bands at 41 k-points) on 4 vCPUs (AMD EPYC), summing to 33 s.", "Our DFT code, HSE06 single point (8 atoms, 100 k-points): 40 s on 16 vCPUs (AMD EPYC).", "Our DFT code, r²SCAN DFPT Γ-point phonons, permittivity and Born charges with their ground state (8 atoms, 128 k-points, 432-point k-mesh for the density and further k-points of its own for the field's response): 83 s on 16 vCPUs (AMD EPYC).", "pydefect, finite-size charge corrections, 14 runs: 2 to 3 s each on 4 vCPUs, summing to 30 s.", "Its runs, timed or not, include those on the perfect crystal, and the semilocal search for the defect's structures."]}}